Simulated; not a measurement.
{"formula": "BaSr2RhO5", "space_group": "Immm", "property": "a calculation that gave no result", "of": {"calculation": "the electrons' response", "settings": {"functional": "hse06"}}, "method": {"name": "the electrons' response in HSE06, for the crystal as relaxed in r²SCAN", "program": "dft"}, "notes": ["The remaining notes are on the crystal's structure and ground state.", "r²SCAN can choose the wrong magnetic order, or give one to a crystal that really has none."], "caution": "The crystal's structure or ground state is in some doubt; see the notes after the results.", "structure": {"cell": {"a": 3.821, "b": 6, "c": 11.838}, "sites": [["Ba", "2a", 0, 0, 0], ["Sr", "4j", 0.5, 0, 0.2867], ["Rh", "2c", 0.5, 0.5, 0], ["O", "2d", 0.5, 0, 0.5], ["O", "8l", 0, 0.2356, 0.3728]], "relaxed_in": "r²SCAN", "starting_structure": "a calculated one, made by putting other elements into a structure from the Materials Project or the Crystallography Open Database and relaxing it with the learned potential PET-OMat"}, "ground_state": {"method": "r²SCAN", "program": "dft", "energy_above_hull_meV_per_atom": 0, "magnetic_order": "antiferromagnetic"}, "notes_on_the_results": {"notes": ["The electrons, or their response, did not reach self-consistency.", "The remaining notes are on the crystal's structure and ground state.", "In its magnetic order, a distortion shifts atoms by up to 0.02 Å, which is averaged out in the structure that is given.", "Without a U, the gap in r²SCAN of a compound with moments on an open d shell can be several times too narrow.", "The ground state leaves out spin–orbit coupling, which is strong on Rh, and can change or remove the moments, and with them the order and any gap."]}, "run_times": {"this_calculation": ["HSE06 single point (36 atoms, 25 k-points, spin-polarised): 66 s on 16 vCPUs (Intel Xeon).", "HSE06 DFPT permittivity and Born charges with their ground state, stopped by an error, 2 runs (36 atoms, 25 k-points, spin-polarised): 34 to 36 min each on 32 vCPUs (Intel Xeon).", "Together these used 38 vCPU-hours."]}}